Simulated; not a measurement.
{"formula": "Tl3VSe2S2", "space_group": "Fmm2", "property": "electric field gradients and quadrupole couplings", "method": {"name": "r²SCAN+rVV10", "program": "dft", "known_error": "In our tests on 74 crystals, 83 quadrupole couplings of various elements lay typically 10% from the measured ones, and within 25% four times in five, though small ones can be far off."}, "notes": ["The gradients are for atoms at rest. Vzz is the tensor's principal value of largest size. A coupling is the size of eQVzz/h, for the isotope's tabulated quadrupole moment Q (Stone, IAEA, INDC(NDS)-0833, 2021). A site's number counts its element's sites in the structure's order.", "Spin–orbit coupling is left out, which can move the gradients at and beside Tl. In our tests it moved some heavy elements' by next to nothing, and Bi's in Bi₂Se₃ by over half.", "We haven't compared a gradient at Tl1 and Tl2 with measurement, so the known error doesn't cover it.", "The remaining notes are on the crystal's structure and ground state.", "The gap in r²SCAN+rVV10 is typically 20 to 30% too narrow, by our tests."], "values": {"sites": {"Tl1": {"Vzz_1e21_V_per_m2": -13.2, "asymmetry": 0.17}, "Tl2": {"Vzz_1e21_V_per_m2": -11.8, "asymmetry": 0.03}, "V": {"Vzz_1e21_V_per_m2": -0.8, "asymmetry": 0.74, "Vzz_axis": "along a", "isotope": "51V", "quadrupole_coupling_size_MHz": 1.01, "highest_NQR_line_MHz": 0.204}, "Se": {"Vzz_1e21_V_per_m2": -3.41, "asymmetry": 0.44}, "S": {"Vzz_1e21_V_per_m2": -2.44, "asymmetry": 0.41, "isotope": "33S", "quadrupole_coupling_size_MHz": 4.09, "highest_NQR_line_MHz": 2.1}}}, "structure": {"cell": {"a": 10.512, "b": 11.012, "c": 7.649}, "sites": [["Tl", "4a", 0, 0, 0], ["Tl", "8b", 0.25, 0.25, 0.0477], ["V", "4a", 0, 0, 0.5108], ["Se", "8c", 0, 0.1714, 0.341], ["S", "8d", 0.1653, 0, 0.6747]], "relaxed_in": "r²SCAN+rVV10", "starting_structure": "a calculated one from the Materials Project"}, "ground_state": {"method": "r²SCAN+rVV10", "program": "dft", "energy_above_hull_meV_per_atom": 0, "magnetic_order": "none"}, "notes_on_the_results": {"notes": ["By Löwdin's projections, V's d orbitals hold 3.73 electrons, and dxy + dx²−y² − (dxz + dyz)/2 − dz² is −0.01, with z along the axis of Vzz. These counts move charge from anions to cations, so they compare only between sites with like neighbours, and to about 0.03 electron. A positive imbalance makes Vzz more positive, but uneven p orbitals, which aren't counted, often outweigh it."]}, "run_times": {"this_property": ["r²SCAN+rVV10 single point with electric field gradients (8 atoms, 192 k-points): 46 s on 4 vCPUs (Intel Xeon).", "r²SCAN+rVV10 single point (8 atoms, 192 k-points): 56 s on 4 vCPUs (Intel Xeon).", "Together these used 6.8 vCPU-minutes."]}}